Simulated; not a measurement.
{"formula": "Rb3Bi2Cl9", "space_group": "P321", "property": "orbital make-up of the electronic states", "method": {"name": "r²SCAN+rVV10, with Löwdin's projections of the states", "program": "our DFT code", "known_error": "In our tests on 61 crystals, our DFT code and VASP agreed within 0.05 eV on a centre and 1 point on a share nine times in ten, but another choice of orbitals often changes a share by 10 to 60% of itself, and typically moves a centre by 0.1 eV, or by 0.3 for an early metal's d and 0.7 for a metal's p."}, "notes": ["Our DFT code projects the states on free atoms' orbitals, made orthogonal by Löwdin's method, and our own script averages over energy, so counts and shares are approximate.", "A shell's centre is the mean energy of the middle 80% of its filled states, over all its element's atoms, and its marks are the means around their 10% and 90% points. Its count includes its share of the bonds, so a formally empty shell has one too.", "Energies are from the valence-band top, and states are counted down to −17 eV. A shell may have gaps between its marks, so its centre is a mean and needn't be a level. Weight in a distant band can pull a mark far out, and the centre too.", "The shares of the highest filled and the lowest empty state are means over any states that are degenerate with them. Those within 0.3 eV can differ, since a flatter band nearby can outweigh that state.", "The rest of the states lies in shells that aren't named, such as most elements' outer s, or in no orbital, as between the atoms. Most metals' empty p shells aren't projected on, so their neighbours' counts and shares take in part of that weight.", "These states are calculated without spin–orbit coupling, which would split Bi 6p and Rb 4p.", "The remaining notes are on the crystal's structure and ground state.", "Without spin–orbit coupling, the gap in r²SCAN+rVV10 of a compound of Pb, Bi or Po can be far wider than the real one, as it is in PbTe and Bi₂Te₃.", "With spin–orbit coupling a gap in r²SCAN+rVV10 is usually too narrow, so it needn't be nearer the real one than the gap without."], "structure": {"cell": {"a": 7.473, "c": 9.313}, "sites": [["Rb", "1a", 0, 0, 0], ["Rb", "2d", "1/3", "2/3", 0.3509], ["Bi", "2d", "1/3", "2/3", 0.8109], ["Cl", "3e", 0.4438, 0, 0], ["Cl", "6g", 0.1366, 0.8042, 0.6614]], "relaxed_in": "r²SCAN+rVV10", "starting_structure": "a calculated one, made by putting other elements into a structure from the Materials Project or the Crystallography Open Database and relaxing it with the learned potential PET-OMat"}, "values": {"filled_shells": {"Rb 4p": {"electrons_per_atom": 6.0, "centre_eV": -9.68, "lower_mark_eV": -9.7, "upper_mark_eV": -9.6}, "Bi 6s": {"electrons_per_atom": 2.0, "centre_eV": -9.1, "lower_mark_eV": -13.9, "upper_mark_eV": -1.1}, "Bi 6p": {"electrons_per_atom": 1.9, "centre_eV": null, "lower_mark_eV": null, "upper_mark_eV": -2.6}, "Cl 3p": {"electrons_per_atom": 5.5, "centre_eV": -2.01, "lower_mark_eV": -3.6, "upper_mark_eV": -1.1}}, "shares_within_0.3_eV_of_the_valence_band_top_percent": {"Cl 3p": 79, "Bi 6s": 18, "Bi 6p": 1, "the rest": 1}, "shares_within_0.3_eV_of_the_conduction_band_bottom_percent": {"Bi 6p": 66, "Cl 3p": 21, "Bi 6s": 1, "the rest": 12}, "shares_of_the_highest_filled_state_percent": {"Cl 3p": 79, "Bi 6s": 20, "the rest": 1}, "shares_of_the_lowest_empty_state_percent": {"Bi 6p": 66, "Cl 3p": 20, "Bi 6s": 1, "the rest": 13}}, "ground_state": {"method": "r²SCAN+rVV10", "program": "our DFT code", "energy_above_hull_meV_per_atom": 34, "magnetic_order": "none"}, "notes_on_the_results": {"notes": ["Part of Bi 6p lies far down, among the s bands, which pull its lower mark down to −14.5 eV, and can pull its centre too, which comes out at −5.15 eV, so neither is given as a value.", "The highest energy at which Rb 4p holds most of the states is −9.58 eV, with no empty range between that and the next filled states.", "The remaining notes are on the crystal's structure and ground state.", "Another structure of this formula, one built by analogy with a form of Rb₃Bi₂Br₉, in space group P2_1/c, lies 20 meV per atom below the crystal."]}, "run_times": {"this_property": ["Our DFT code, r²SCAN+rVV10 single point with density of states (14 atoms, 48 k-points, 486-point k-mesh for the density of states): 60 s on 16 vCPUs (Intel Xeon)."]}}